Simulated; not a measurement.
{"formula": "Ca4Pu3RuN8", "space_group": "R-3m", "property": "orbital make-up of the electronic states", "method": {"name": "r²SCAN, with Löwdin's projections of the states", "program": "our DFT code", "known_error": "In our tests on 61 crystals, our DFT code and VASP agreed within 0.05 eV on a centre and 1 point on a share nine times in ten, but another choice of orbitals often changes a share by 10 to 60% of itself, and typically moves a centre by 0.1 eV, or by 0.3 for an early metal's d and 0.7 for a metal's p."}, "notes": ["Our DFT code projects the states on free atoms' orbitals, made orthogonal by Löwdin's method, and our own script averages over energy, so counts and shares are approximate.", "A shell's centre is the mean energy of the middle 80% of its filled states, over all its element's atoms, and its marks are the means around their 10% and 90% points. Its count includes its share of the bonds, so a formally empty shell has one too.", "What a shell has below the lowest energy that is counted, as in the 2s bands of N, O and F, is left out, so its count can be short.", "Energies are from the Fermi level, and states are counted down to −12 eV. A shell may have gaps between its marks, so its centre is a mean and needn't be a level. Weight in a distant band can pull a mark far out, and the centre too.", "In reality the 5f states of Pu are much changed by spin–orbit coupling and by correlation, which are left out, so their figures are only a rough guide.", "Densities of states are of both spins, and are converged to about 5%, except beside narrow peaks and in dips. Those at the Fermi level are averaged over about 0.1 eV, so beside a steep edge they take in its tail.", "The rest of the states lies in shells that aren't named, such as most elements' outer s, or in no orbital, as between the atoms. Most metals' empty p shells aren't projected on, so their neighbours' counts and shares take in part of that weight.", "The empty d shell of Ca is projected on for the shares, and not for the counts.", "The d shells of Ca and Pu are wide enough to take in part of the neighbours' states, so their weight in the filled states and at the Fermi level can be too high.", "The remaining notes are on the crystal's structure and ground state.", "A partly filled 5f shell has several states in r²SCAN, and a calculation can end in one that is up to 0.1 eV per atom above the lowest, with another gap and another ranking of the magnetic orders. In our tests, r²SCAN's volumes for metals with moments on plutonium ran from 6% too small to 10% too large.", "The ground state's moments on plutonium are the spins alone, without the orbital moments that spin–orbit coupling brings. The real moments on plutonium, and their order, may be quite different, and in many such metals they vanish.", "DFT can miss strong correlation in the 5f bands of plutonium, so the real states at the Fermi level may be quite different.", "r²SCAN can give a metal moments that are too large, or that the real one lacks, and can choose the wrong order."], "structure": {"cell": {"a": 6.754, "c": 16.893}, "sites": [["Ca", "3a", 0, 0, 0], ["Ca", "9e", 0.5, 0, 0], ["Pu", "9d", 0.5, 0, 0.5], ["Ru", "3b", 0, 0, 0.5], ["N", "6c", 0, 0, 0.2417], ["N", "18h", 0.1672, 0.8328, 0.094]], "relaxed_in": "r²SCAN", "starting_structure": "a calculated one from the Alexandria database"}, "values": {"filled_shells": {"Pu 6d": {"electrons_per_atom": 1.7, "centre_eV": -3.32, "lower_mark_eV": -4.7, "upper_mark_eV": -1.5}, "Pu 5f": {"electrons_per_atom": 4.9, "centre_eV": -1.26, "lower_mark_eV": -3.0, "upper_mark_eV": -0.3}, "Ru 4d": {"electrons_per_atom": 6.6, "centre_eV": -2.37, "lower_mark_eV": -4.2, "upper_mark_eV": -0.5}, "N 2p": {"electrons_per_atom": 4.1, "centre_eV": -2.84, "lower_mark_eV": -4.3, "upper_mark_eV": -1.3}}, "states_at_the_fermi_level_per_eV_per_atom": 0.24, "mean_states_per_eV_per_atom_in_ranges_from_the_fermi_level": {"−1.5 to 0 eV": 0.7, "−0.3 to 0 eV": 0.39, "0 to 0.3 eV": 0.19, "0 to 1.5 eV": 0.37}, "shares_at_the_fermi_level_percent": {"Pu 5f": 68, "N 2p": 16, "Ru 4d": 9, "Ca 3d": 3, "Pu 6d": 2, "the rest": 2}, "states_at_the_fermi_level_per_eV_per_atom_of_its_element": {"Ca 3d": 0.029, "Pu 6d": 0.026, "Pu 5f": 0.86, "Ru 4d": 0.34, "N 2p": 0.076}}, "ground_state": {"method": "r²SCAN", "program": "our DFT code", "energy_above_hull_meV_per_atom": 36, "magnetic_order": "ferrimagnetic"}, "notes_on_the_results": {"notes": ["Within 1.5 eV of the Fermi level the density of states, per eV and atom and averaged over about 0.1 eV, is highest (1.12) at −1.00 eV. It stays above half of that from −1.18 to −0.28 eV. Within 1.5 eV of the Fermi level it is lowest (0.11) at +0.35 eV.", "The remaining notes are on the crystal's structure and ground state.", "Spin–orbit coupling takes the ground state's density of states at the Fermi level from 0.24 to 0.12 per eV per atom."]}, "run_times": {"this_property": ["Our DFT code, r²SCAN single point with density of states, 2 runs (16 atoms, 7×7×7 k-mesh, 12×12×12 k-mesh for the density of states, spin-polarised): 1.7 to 1.8 min each on 16 vCPUs (Intel Xeon).", "Of these, the runs added for the analysis of the shells (methods run: r²SCAN) used 29 vCPU-minutes.", "Of these, the runs added for the analysis of the Fermi level (methods run: r²SCAN) used 27 vCPU-minutes.", "A calculation may also rest on runs that weren't added for it."]}}